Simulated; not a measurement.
{"formula": "Fe2Ni3Pd2", "space_group": "C2/m", "property": "relaxed structure and formation energy", "method": {"name": "r²SCAN", "program": "dft", "known_error": "On magnetic metals in our tests, it missed measured formation enthalpies by 0.08 eV per atom and volumes by 2% on average. Its competing phases and elements may have used any of our builds. Put on one zero, their energies agreed within 0.13 meV per atom in nine of ten, but about one magnetic run in fifty ended in another state."}, "notes": ["A learned potential took the relaxation's first steps, and DFT finished it. No distortion of lower symmetry was looked for, except any that an order of spins or orbitals brings, so the crystal may be unstable against one.", "The hull is built from a list of measured and predicted phases of these elements, in the same method. Most of those were relaxed by a learned potential and then loosely by DFT, which in a few left the potential's cell as it was.", "In our tests the cohesive energies of 22 transition metals missed by 0.4 eV per atom on average, and a compound carries its elements' errors in proportion.", "The states at the Fermi level are averaged over about 0.1 eV.", "A label such as Ni1 counts that element's sites, in the structure's order.", "The formation energy is relative to ferromagnetic bcc Fe, ferromagnetic fcc Ni and fcc Pd (ferromagnetic in r²SCAN, unlike the real metal; the moments lower that metal by about 10 meV per Pd atom).", "Our list of phases has no other structure of this formula, so none was compared.", "r²SCAN puts the magnetic metals Cr, Fe and Co too low in energy beside many of their compounds, so one that has been made can seem unstable, most of all where that element is among its competing phases. In our tests, the formation energies of CoSb, Co₂P, Zr₂Co, HfCo₂, FeGe, FeSi and Cr₃Si lay about 0.1 to 0.2 eV per atom above measured ones, but those of Pt's alloys with Cr or Fe (CrPt₃, FePt, FePt₃ and Fe₃Pt) lay about as far below.", "r²SCAN can give a metal moments that are too large, or that the real one lacks, and can choose the wrong order."], "structure": {"cell": {"a": 8.358, "b": 3.642, "c": 5.742, "beta": 97.62}, "sites": [["Fe", "4i", 0.1426, 0, 0.4143], ["Ni", "2a", 0, 0, 0], ["Ni", "4i", 0.2894, 0, 0.8506], ["Pd", "4i", 0.4246, 0, 0.2783]], "relaxed_in": "r²SCAN", "before_relaxation": {"source": "a calculated one from the Alexandria database", "space_group": "C2/m", "cell": {"a": 8.35, "b": 3.661, "c": 5.847, "beta": 98.06}, "sites": [["Fe", "4i", 0.145, 0, 0.4171], ["Ni", "2a", 0, 0, 0], ["Ni", "4i", 0.288, 0, 0.853], ["Pd", "4i", 0.4262, 0, 0.2788]]}}, "values": {"formation_energy_eV_per_atom": -0.036, "energy_above_hull_meV_per_atom": 108, "cohesive_energy_eV_per_atom": 4.53, "band_gap_eV": 0.0, "states_at_fermi_level_per_eV_per_atom": 0.72, "unenhanced_sommerfeld_coefficient_mJ_per_K2_per_mol_of_atoms": 1.69, "density_g_per_cm3": 9.6, "volume_Å3_per_atom": 12.37, "magnetic_order": "ferromagnetic", "kind_of_order_is_decided_in_this_method": true, "net_moment_μB_per_formula_unit": 9.05, "dimensions_of_bonding": 3, "is_polar": false, "nearest_neighbours_Å": {"Fe–Ni": 2.49, "Ni–Pd": 2.56}, "neighbours": {"Fe": "4 Ni (2 at 2.49, 1 at 2.52 and 1 at 2.64 Å), 5 Pd (1 at 2.58, 2 at 2.62 and 2 at 2.65 Å) and 3 Fe (2 at 2.65 and 1 at 2.70 Å) [cuboctahedron]", "Ni1": "2 Fe at 2.52 Å, 4 Pd at 2.56 Å and 6 Ni (4 at 2.60 and 2 at 2.67 Å) [cuboctahedron]", "Ni2": "3 Fe (2 at 2.49 and 1 at 2.64 Å), 4 Pd (1 at 2.56 and 3 at 2.59 Å) and 5 Ni (2 at 2.60, 2 at 2.64 and 1 at 2.67 Å) [cuboctahedron]", "Pd": "6 Ni (3 at 2.56 and 3 at 2.59 Å), 5 Fe (1 at 2.58, 2 at 2.62 and 2 at 2.65 Å) and 1 Pd at 2.69 Å [cuboctahedron]"}, "lowest_mixture_of_other_formulas": [{"formula": "FeNi3", "space_group": "Pm-3m", "share_of_atoms": 0.571, "formation_energy_eV_per_atom": -0.13, "structure_is_from": "the Materials Project"}, {"formula": "FePd2", "space_group": "I4/mmm", "share_of_atoms": 0.429, "formation_energy_eV_per_atom": -0.161, "structure_is_from": "Alexandria"}], "energy_above_that_mixture_meV_per_atom": 108}, "run_times": {"relaxation_and_ground_state": ["The learned potential PET-OMat, first guess at the structure, which DFT may not use (7 atoms): 10 s on 4 vCPUs (AMD EPYC).", "r²SCAN single point, 3 runs (7 atoms): from 9 s (108 k-points, spin-polarised) to 17 s (484 k-points, spin-polarised, light settings) on 4 vCPUs (AMD EPYC), summing to 38 s.", "r²SCAN single point, 17 runs (spin-polarised): from 7 s (14 atoms, 288 k-points, light settings) to 60 s (14 atoms, 540 k-points) on 16 vCPUs, summing to 5.8 min.", "r²SCAN relaxation, 4 runs (spin-polarised): from 26 s (7 atoms, 480 k-points, 7 steps) to 56 s (14 atoms, 240 k-points, 7 steps) on 16 vCPUs (AMD EPYC), summing to 2.5 min.", "r²SCAN single point with band energies, 2 runs (7 atoms, 1,080 k-points, bands at 355 k-points, spin-polarised): 22 s each on 16 vCPUs (AMD EPYC).", "Together these used 2.5 vCPU-hours."]}}